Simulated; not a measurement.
{"formula": "LiF", "space_group": "Fm-3m", "property": "relaxed structure and ground state", "method": {"name": "vdW-DF3-opt2", "program": "VASP 6.6.1", "in_general": "The crystal is relaxed with density functional theory in VASP, a plane-wave PAW code, using vdW-DF3-opt2, a nonlocal van der Waals functional, with spin. DFT starts from a learned potential's guess (PET-MAD or PET-OMat) where that lies near the starting structure, and from the starting structure too where the guess goes far. A few collinear magnetic orders are tried wherever a moment survives, and the relaxation keeps the starting symmetry unless such an order lowers it. All this is at 0 K, for perfectly ordered crystals, without zero-point energy, spin–orbit coupling or a Hubbard U. VASP gives the energies, forces and stresses, and our own optimiser moves the atoms and the cell, with the stress corrected for the finite cutoff."}, "values": {"volume_Å3_per_atom": 8.09, "density_g_per_cm3": 2.66, "formation_energy_eV_per_atom": -3.104, "band_gap_eV": 9.16, "least_direct_gap_eV": 9.16, "magnetic_order": "none"}, "structure": {"cell": {"a": 4.014}, "sites": [["Li", "4a", 0, 0, 0], ["F", "4b", 0.5, 0.5, 0.5]], "relaxed_in": "vdW-DF3-opt2", "starting_structure": "a measured one from the Crystallography Open Database", "before_relaxation": {"space_group": "Fm-3m", "cell": {"a": 4.028}, "sites": [["Li", "4a", 0, 0, 0], ["F", "4b", 0.5, 0.5, 0.5]]}}, "measured": ["Measured at an unlisted temperature: a = 4.028 Å (Ott, Zeitschrift für Kristallographie, 1926; COD 1010990). Cells that old were often given in kX units, and so may be 0.2% too short. The relaxed volume is 1.0% smaller."], "notes_on_the_results": {"notes": ["Relaxed LiF: space group Fm-3m, 2 atoms in the primitive cell, 8.09 Å³ per atom, 2.66 g/cm³", "Neighbours: Li has 6 F at 2.01 Å [LiF₆ octahedron]. F has 6 Li at 2.01 Å. The shortest Li–Li distance is 2.84 Å.", "Formation energy: −3.104 eV per atom, from bcc Li (space group Im-3m) and F₂ molecules.", "Magnetism: no moments survive from a start with parallel spins.", "Band gap (vdW-DF3-opt2): 9.16 eV, direct, at Γ."]}, "run_times": {"this_calculation": ["VASP, vdW-DF3-opt2 single point, 2 runs (2 atoms): 8 s (11×11×11 k-mesh) and 14 s (7×7×7 k-mesh, spin-polarised, light settings) on 16 vCPUs (AMD EPYC).", "The learned potential PET-OMat, finite-difference Hessian to precondition DFT's relaxation (2 atoms): 8 s on 4 vCPUs (Intel Xeon).", "VASP, vdW-DF3-opt2 relaxation (2 atoms, 7×7×7 k-mesh, 3 steps): 12 s on 16 vCPUs (AMD EPYC).", "VASP, vdW-DF3-opt2 single point with band energies (2 atoms, 8×8×8 k-mesh, bands at 141 k-points): 23 s on 16 vCPUs (AMD EPYC).", "Together these used 16 vCPU-minutes."]}}